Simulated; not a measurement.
{"formula": "C6H11O5N", "space_group": "P1", "property": "Bader charges", "method": {"name": "r²SCAN+rVV10, with Bader's analysis of the density", "program": "our DFT code", "known_error": "In our tests on over 100 crystals, our DFT code's and VASP's mean charges of an element differed by 0.01 e in the median, and by about 0.3 e at most, in perchlorates, where our DFT code's match a calculation with all the electrons."}, "notes": ["Sites are numbered by element in the order of the structure's list, and are given only where an element's atoms differ by 0.05 e or more.", "A Bader charge is not an oxidation state: in a salt it's usually smaller, and in an alloy it also counts how the atoms share the space.", "Our own script averages the atoms' charges, and gives any maximum of the density on a bond between two like atoms of a non-metal or metalloid to those atoms.", "The remaining notes are on the crystal's structure and ground state.", "In a crystal of molecules, the gap in r²SCAN+rVV10 was typically 35 to 45% narrower than by G₀W₀ in our tests."], "values": {"mean_charges_e": {"C": 0.65, "H": 0.31, "O": -1.23, "N": -1.12}, "charges_of_unlike_sites_e": {"C1": 0.25, "C2": 0.54, "C3": 0.55, "C4": 0.26, "C5": 0.52, "C6": 1.76, "H1": 0.11, "H2": 0.08, "H3": 0.52, "H4": 0.05, "H5": 0.64, "H6": 0.52, "H7": 0.04, "H8": 0.63, "H9": 0.1, "H10": 0.63, "H11": 0.08, "O1": -1.21, "O2": -1.28, "O3": -1.21, "O4": -1.26, "O5": -1.19}, "mean_basin_volumes_Å3": {"C": 6.3, "H": 4.1, "O": 16.3, "N": 10.7}}, "structure": {"cell": {"a": 5.387, "b": 5.767, "c": 6.48, "alpha": 103.04, "beta": 104.6, "gamma": 103.73}, "sites": [["C", "1a", 0, 0, 0], ["C", "1a", 0.0159, 0.7896, 0.1052], ["C", "1a", 0.0889, 0.9239, 0.3574], ["C", "1a", 0.2344, 0.201, 0.3931], ["C", "1a", 0.5213, 0.2959, 0.5507], ["C", "1a", 0.7272, 0.0466, 0.9826], ["H", "1a", 0.0265, 0.9624, 0.8353], ["H", "1a", 0.1137, 0.3127, 0.451], ["H", "1a", 0.1988, 0.3868, 0.1423], ["H", "1a", 0.2226, 0.8413, 0.4537], ["H", "1a", 0.3107, 0.7489, 0.9755], ["H", "1a", 0.4104, 0.2189, 0.1358], ["H", "1a", 0.5149, 0.2795, 0.7146], ["H", "1a", 0.5901, 0.6603, 0.6689], ["H", "1a", 0.6389, 0.1808, 0.4925], ["H", "1a", 0.7812, 0.7469, 0.4334], ["H", "1a", 0.8206, 0.6445, 0.0468], ["O", "1a", 0.2135, 0.6768, 0.0677], ["O", "1a", 0.5215, 0.8699, 0.847], ["O", "1a", 0.6507, 0.5468, 0.5672], ["O", "1a", 0.7238, 0.2475, 0.1015], ["O", "1a", 0.8572, 0.9141, 0.4224], ["N", "1a", 0.2261, 0.2204, 0.1629]], "relaxed_in": "r²SCAN+rVV10", "starting_structure": "a measured one from the Crystallography Open Database"}, "ground_state": {"method": "r²SCAN+rVV10", "program": "our DFT code", "energy_above_hull_meV_per_atom": 180, "magnetic_order": "none"}, "notes_on_the_results": {"notes": ["The basins leave out 3% of the cell, where the density is under 0.001 electrons per bohr³."]}, "run_times": {"this_property": ["Our DFT code, r²SCAN+rVV10 single point with Bader charges (23 atoms, 245 k-points): 18 s on 16 vCPUs (AMD EPYC)."]}}